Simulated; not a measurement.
{"formula": "NaLi3SiO4", "space_group": "I4_1/a", "property": "electric field gradients and quadrupole couplings", "method": {"name": "r²SCAN", "program": "dft", "known_error": "In our tests on 74 crystals, 83 quadrupole couplings of various elements lay typically 10% from the measured ones, and within 25% four times in five, though small ones can be far off."}, "notes": ["The gradients are for atoms at rest. Vzz is the tensor's principal value of largest size. A coupling is the size of eQVzz/h, for the isotope's tabulated quadrupole moment Q (Stone, IAEA, INDC(NDS)-0833, 2021). A site's number counts its element's sites in the structure's order.", "The remaining notes are on the crystal's structure and ground state.", "The gap in r²SCAN is typically 20 to 30% too narrow, by our tests."], "caution": "Some of these results are doubtful; see the notes after them.", "structure": {"origin_choice": 2, "cell": {"a": 10.731, "c": 12.571}, "sites": [["Na", "16f", 0.2214, 0.0136, 0.4046], ["Li", "16f", 0.0003, 0.385, 0.3212], ["Li", "16f", 0.0201, 0.092, 0.056], ["Li", "16f", 0.03, 0.0895, 0.5632], ["Si", "16f", 0.0383, 0.0691, 0.8054], ["O", "16f", 0.0397, 0.3982, 0.9138], ["O", "16f", 0.0519, 0.4234, 0.7009], ["O", "16f", 0.0829, 0.4235, 0.1834], ["O", "16f", 0.0951, 0.4138, 0.453]], "relaxed_in": "r²SCAN", "starting_structure": "a measured one from the Crystallography Open Database"}, "values": {"sites": {"Na": {"Vzz_1e21_V_per_m2": -0.73, "asymmetry": 0.97, "isotope": "23Na", "quadrupole_coupling_size_MHz": 1.83, "highest_NQR_line_MHz": 1.05}, "Li1": {"Vzz_1e21_V_per_m2": 0.183, "asymmetry": 0.48, "isotope": "7Li", "quadrupole_coupling_size_MHz": 0.177, "highest_NQR_line_MHz": 0.092}, "Li2": {"Vzz_1e21_V_per_m2": 0.23, "asymmetry": 0.15, "isotope": "7Li", "quadrupole_coupling_size_MHz": 0.224, "highest_NQR_line_MHz": 0.113}, "Li3": {"Vzz_1e21_V_per_m2": 0.122, "asymmetry": 0.58, "isotope": "7Li", "quadrupole_coupling_size_MHz": 0.118, "highest_NQR_line_MHz": 0.062}, "Si": {"Vzz_1e21_V_per_m2": 0.87, "asymmetry": 0.8}, "O1": {"Vzz_1e21_V_per_m2": 4.13, "asymmetry": 0.25, "isotope": "17O", "quadrupole_coupling_size_MHz": 2.55, "highest_NQR_line_MHz": 0.757}, "O2": {"Vzz_1e21_V_per_m2": 4.04, "asymmetry": 0.08, "isotope": "17O", "quadrupole_coupling_size_MHz": 2.5, "highest_NQR_line_MHz": 0.75}, "O3": {"Vzz_1e21_V_per_m2": 3.53, "asymmetry": 0.04, "isotope": "17O", "quadrupole_coupling_size_MHz": 2.18, "highest_NQR_line_MHz": 0.655}, "O4": {"Vzz_1e21_V_per_m2": 4.22, "asymmetry": 0.06, "isotope": "17O", "quadrupole_coupling_size_MHz": 2.62, "highest_NQR_line_MHz": 0.784}}}, "ground_state": {"method": "r²SCAN", "program": "dft", "energy_above_hull_meV_per_atom": 0, "magnetic_order": "none"}, "notes_on_the_results": {"notes": ["Where the asymmetry is near 1, Vzz's sign and axis say little."]}, "run_times": {"this_property": ["r²SCAN single point with electric field gradients (72 atoms, 4×4×4 k-mesh): 15 s on 16 vCPUs (AMD EPYC)."]}}